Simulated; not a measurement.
{"formula": "Cs2PtTe2", "space_group": "Immm", "property": "orbital make-up of the electronic states", "method": {"name": "r²SCAN+rVV10, with Löwdin's projections of the states", "program": "our DFT code", "known_error": "In our tests on 61 crystals, our DFT code and VASP agreed within 0.05 eV on a centre and 1 point on a share nine times in ten, but another choice of orbitals often changes a share by 10 to 60% of itself, and typically moves a centre by 0.1 eV, or by 0.3 for an early metal's d and 0.7 for a metal's p."}, "notes": ["Our DFT code projects the states on free atoms' orbitals, made orthogonal by Löwdin's method, and our own script averages over energy, so counts and shares are approximate.", "A shell's centre is the mean energy of the middle 80% of its filled states, over all its element's atoms, and its marks are the means around their 10% and 90% points. Its count includes its share of the bonds, so a formally empty shell has one too.", "Energies are from the valence-band top, and states are counted down to −12 eV, or −17 for Cs 5p, Te 5s and Te 5p. A shell may have gaps between its marks, so its centre is a mean and needn't be a level. Weight in a distant band can pull a mark far out, and the centre too.", "The shares of the highest filled and the lowest empty state are means over any states that are degenerate with them. Those within 0.3 eV can differ, since a flatter band nearby can outweigh that state.", "The rest of the states lies in shells that aren't named, such as most elements' outer s, or in no orbital, as between the atoms. Most metals' empty p shells aren't projected on, so their neighbours' counts and shares take in part of that weight.", "The empty d shell of Cs isn't projected on, so the other atoms' shares take in part of that weight.", "These states are calculated without spin–orbit coupling, which would split Cs 5p, Pt 5d and Te 5p.", "The remaining notes are on the crystal's structure and ground state.", "Without spin–orbit coupling, a narrow gap in r²SCAN+rVV10 of a compound of Sb, Te, Hg or Tl can be too wide as well as too narrow."], "structure": {"cell": {"a": 4.032, "b": 8.308, "c": 11.183}, "sites": [["Cs", "4i", 0, 0, 0.3001], ["Pt", "2b", 0, 0.5, 0.5], ["Te", "4g", 0, 0.2083, 0]], "relaxed_in": "r²SCAN+rVV10", "starting_structure": "a calculated one, made by putting other elements into a structure from the Materials Project or the Crystallography Open Database and relaxing it with the learned potential PET-OMat"}, "values": {"filled_shells": {"Cs 5p": {"electrons_per_atom": 6.0, "centre_eV": -9.2, "lower_mark_eV": -9.6, "upper_mark_eV": -8.9}, "Pt 5d": {"electrons_per_atom": 9.1, "centre_eV": -2.53, "lower_mark_eV": -4.4, "upper_mark_eV": -0.9}, "Te 5s": {"electrons_per_atom": 1.8, "centre_eV": -10.97, "lower_mark_eV": -11.9, "upper_mark_eV": -7.9}, "Te 5p": {"electrons_per_atom": 4.7, "centre_eV": -2.31, "lower_mark_eV": -4.7, "upper_mark_eV": -0.6}}, "shares_within_0.3_eV_of_the_valence_band_top_percent": {"Te 5p": 58, "Pt 5d": 36, "the rest": 7}, "shares_within_0.3_eV_of_the_conduction_band_bottom_percent": {"Te 5p": 46, "Pt 5d": 29, "Te 5s": 7, "the rest": 18}, "shares_of_the_highest_filled_state_percent": {"Te 5p": 62, "Pt 5d": 35, "the rest": 4}, "shares_of_the_lowest_empty_state_percent": {"Te 5p": 42, "Pt 5d": 31, "Te 5s": 9, "the rest": 18}}, "ground_state": {"method": "r²SCAN+rVV10", "program": "our DFT code", "energy_above_hull_meV_per_atom": 0, "magnetic_order": "none"}, "notes_on_the_results": {"notes": ["The highest energy at which Cs 5p holds most of the states is −8.76 eV, and the next band begins 3.30 eV above that."]}, "run_times": {"this_property": ["Our DFT code, r²SCAN+rVV10 single point with density of states (5 atoms, 7×7×7 k-mesh, 15×15×15 k-mesh for the density of states): 47 s on 16 vCPUs (Intel Xeon)."]}}